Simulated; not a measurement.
{"formula": "Sc3AgS", "space_group": "Pnma", "property": "optical response and colour of a metal", "method": {"name": "r²SCAN", "program": "dft", "known_error": "In our tests on 21 metals, its reflectance near 633 nm missed the measured one by 4 percentage points in the median, but by 19 to 28 in copper, TiN and AuAl₂, and in an earlier test by 38 in VN."}, "notes": ["The spectrum is that of independent particles, without local fields or spin–orbit coupling. The free electrons' damping isn't calculated, but taken as 0.1 eV. The transitions between bands are smeared by 0.1 eV, and their lifetimes, which would smooth peaks and dips, are left out.", "A reflectance is a flat surface's at normal incidence, and the colour is that of its mirror reflection in daylight. They and ε are means over polarisations. The film is free-standing and has that mean ε, and the sunlight is AM1.5G. The sphere is far smaller than the wavelength, and a value for a range is a mean over photon energy.", "r²SCAN puts the filled d bands of Ag too high, so any transitions from them begin too low, in a true metal by some tenths of an eV.", "The lowest plasmon is taken as the first energy at which ε₁ rises through zero with an ε₂ under 2, or under 5 if that zero is sharp. The strongest peak of energy loss can lie far higher. Over 8 eV ε₁ often grazes zero, so the plasmon can be many eV wide, and another zero could have counted. Its energy hasn't been tested against measurement."], "values": {"unscreened_plasma_energy_of_free_electrons_eV": 1.96, "least_unscreened_plasma_energy_over_polarisations_eV": 1.01, "polarisation_of_plasmon_and_onset": "along b", "lowest_plasmon_eV": 13.09, "interband_onset_eV": null, "reflectance_percent": {"450 nm": 36, "550 nm": 41, "633 nm": 48, "650 nm": 51}, "permittivity_at_633_nm": {"ε1": -2.7, "ε2": 10}, "interband_ε2": {"0.5 eV": 63, "0.75 eV": 52, "1 eV": 34, "1.25 eV": 27, "1.5 eV": 19, "2 eV": 9.8, "3 eV": 8.4, "5 eV": 6.7}, "plasmonic_quality_−ε1/ε2_at_633_nm": 0.27, "colour_CIELAB": {"L*": 71, "a*": 4, "b*": 7, "C*": 8}, "sunlight_absorbed_by_an_opaque_piece_percent": 47, "daylight_through_a_10_nm_film_percent": 43, "width_of_hyperbolic_range_eV": 0.0, "absorption_of_a_small_sphere_in_water_um2_per_um3": {"400 to 700 nm": 24, "700 to 1350 nm": 6.8}, "mean_interband_ε2_from_800_to_2500_nm": 38}, "structure": {"cell": {"a": 8.381, "b": 3.574, "c": 13.711}, "sites": [["Sc", "4c", 0.0221, 0.25, 0.1093], ["Sc", "4c", 0.1623, 0.25, 0.5346], ["Sc", "4c", 0.3069, 0.25, 0.784], ["Ag", "4c", 0.4199, 0.25, 0.1841], ["S", "4c", 0.1723, 0.25, 0.9486]], "relaxed_in": "r²SCAN", "starting_structure": "a calculated one from the Alexandria database"}, "ground_state": {"method": "r²SCAN", "program": "dft", "energy_above_hull_meV_per_atom": 27, "magnetic_order": "none"}, "notes_on_the_results": {"notes": ["The free electrons' plasma energy is 1.96 eV (1.5 along a, 2.9 along b and 1.0 along c). The plasmon is given for light polarised along b, where the crystal conducts best. That polarisation's ε₁ first rises through zero at 0.43 eV, but with an ε₂ of 65 that is too damped to count as a plasmon. The lowest zero that is sharp, or has little loss, is the plasmon at 13.09 eV.", "For light polarised along b, the ε₂ of the transitions between bands is already over 1 at 0.3 eV, the lowest energy that is looked at, so no onset is given. A clear window, in which it stays under 1 just above the plasmon, is looked for only where the plasmon lies under 5 eV.", "At 633 nm, depending on the polarisation, it reflects 50% along a, 44% along b and 52% along c, a contrast of 8 points.", "The absorption of a small sphere of it in water has no strong, clear peak between 0.5 and 5 eV, but rises to 51 μm² per μm³ by 5 eV. The sphere's plasmon needs ε₁ near −3.5 and a small ε₂.", "From 5.17 eV to 5.90 eV, ε₁ is negative for one polarisation and positive for another, and that is the widest of several such stretches. But to count as hyperbolic it has to be larger in size than ε₂ in both, and no such range is 0.05 eV wide. Within that stretch it comes nearest at 5.63 eV, where ε is 0.99 + 6.0i along a, −0.91 + 5.5i along b and 0.68 + 6.3i along c."]}, "run_times": {"this_property": ["r²SCAN single point with independent-particle optics (20 atoms, 144 k-points, 72-point k-mesh for the optics, 297 bands, k·p interpolation between the k-points): 86 s on 16 vCPUs (AMD EPYC)."]}}